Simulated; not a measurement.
{"formula": "Gd", "space_group": "P6_3/mmc", "property": "relaxed structure and ground state", "method": {"name": "PBEsol", "program": "dft", "in_general": "The crystal is relaxed with density functional theory in a plane-wave PAW code, using PBEsol, a GGA functional, with spin. DFT starts from a learned potential's guess (PET-MAD or PET-OMat) where that lies near the starting structure, and from the starting structure too where the guess goes far. A few collinear magnetic orders are tried wherever a moment survives, and the relaxation keeps the starting symmetry unless such an order lowers it. All this is at 0 K, for perfectly ordered crystals, without zero-point energy, spin–orbit coupling, a Hubbard U or long-range dispersion forces."}, "structure": {"cell": {"a": 3.539, "c": 5.651}, "sites": [["Gd", "2c", "1/3", "2/3", 0.25]], "relaxed_in": "PBEsol", "starting_structure": "a measured one from the Crystallography Open Database", "before_relaxation": {"space_group": "P6_3/mmc", "cell": {"a": 3.636, "c": 5.783}, "sites": [["Gd", "2c", "1/3", "2/3", 0.25]]}}, "values": {"volume_Å3_per_atom": 30.64, "density_g_per_cm3": 8.52, "formation_energy_eV_per_atom": 0.0, "band_gap_eV": 0.0, "magnetic_order": "antiferromagnetic", "net_spin_moment_μB_per_formula_unit": 0.0, "largest_atomic_spin_moment_μB": 7.22}, "measured": ["Measured at an unlisted temperature: a = 3.636 Å and c = 5.783 Å (Spedding et al., Acta Crystallographica, 1956; COD 9010991). The relaxed volume is 7.4% smaller."], "notes_on_the_results": {"notes": ["Relaxed Gd: space group P6_3/mmc, 2 atoms in the primitive cell, 30.64 Å³ per atom, 8.52 g/cm³", "Neighbours: Gd has 12 Gd (6 at 3.49 and 6 at 3.54 Å) [anticuboctahedron].", "Formation energy: 0.000 eV per atom, from hcp Gd (space group P6_3/mmc, antiferromagnetic in PBEsol, unlike the real metal).", "Magnetism: antiferromagnetic, with no net moment. Spins are opposed in all of the Gd–Gd pairs at 3.49 Å and in none at 3.54 Å. The spins form alternating (001) layers, 2.8 Å apart. The moments within atomic spheres, whose radii are about 0.4 of each atom's shortest bond and so grow with it, are Gd ±7.22 μB.", "This is the lowest state found from seven collinear starts. On the structure relaxed from parallel spins, rougher runs with fewer k-points give the states these energies in meV per Gd, by the share of Gd–Gd pairs that are opposed: this order (all at 3.51 Å, none at 3.57 Å and all at 5.01 Å), −16.5; 1/3 at 3.51 Å, 2/3 at 3.57 Å and all at 5.01 Å, −2.0; parallel, 0; 2/3 at 3.51 Å, 2/3 at 3.57 Å and none at 5.01 Å, +1.4. With each relaxed and with the full k-points, this state lies 18.9 meV per Gd below parallel spins. The list leaves out further states, from +1.4 up.", "Band gap (PBEsol): none, so it is a metal. The density of states at the Fermi level, averaged over about 0.1 eV, is 1.34 per eV per atom."]}, "run_times": {"this_calculation": ["PBEsol single point, 8 runs (spin-polarised): from 3 s (2 atoms, 196 k-points) to 52 s (8 atoms, 288 k-points, light settings) on 4 vCPUs, summing to 3.6 min.", "PBEsol relaxation, 4 runs (2 atoms, spin-polarised): from 31 s (1,764 k-points, 4 steps) to 2.1 min (4,332 k-points, 3 steps) on 4 vCPUs, summing to 5.2 min.", "PBEsol single point with band energies (2 atoms, 4,332 k-points, bands at 300 k-points, spin-polarised): 50 s on 4 vCPUs (AMD EPYC).", "Together these used 38 vCPU-minutes."]}}